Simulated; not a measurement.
{"formula": "C32H34B2N4O4", "space_group": "P-1", "property": "effective masses", "method": {"name": "r²SCAN+rVV10 without spin–orbit coupling or phonons, as the bare bands' conductivity masses, averaged over each edge's carriers at 300 K", "program": "The DFT code and BoltzTraP2 26.3.1"}, "notes": ["A carrier's mass is the harmonic mean over directions.", "The distance to the next band is the least at one k-point, among the states within 0.1 eV of the edge.", "A density-of-states mass gives the effective density of states at 300 K, and can lie under the conductivity mass where a band isn't parabolic.", "Values are capped at 50 mₑ. A heavier mass is only rough, and the interpolation's noise can make it far too light.", "Coordinates of k are in the reciprocal axes of the conventional cell."], "caution": "Some of these results are doubtful; see the notes after them.", "values": {"electron_mass_mₑ": 2.4, "electron_masses_by_direction_mₑ": {"along [110]": 0.82, "at 14° from [1−10]": "over 50", "normal to the ab plane": "over 50"}, "electron_density_of_states_mass_mₑ": 6.3, "effective_density_of_conduction_states_at_300_K_per_cm3": 4e+20, "conduction_bottom_at": "Γ", "distance_to_the_next_conduction_band_eV": 1.97, "hole_mass_mₑ": 7.8, "hole_masses_by_direction_mₑ": {"at 3° from c": 3.4, "at 16° from a": 14, "at 8° from the normal to the ac plane": "over 50"}, "hole_density_of_states_mass_mₑ": 6.8, "effective_density_of_valence_states_at_300_K_per_cm3": 4.5e+20, "valence_top_at": "zone-boundary point k = (0, 0.5, −0.5)", "distance_to_the_next_valence_band_eV": 0.06}, "structure": {"cell": {"a": 7.816, "b": 10.07, "c": 10.341, "alpha": 108.06, "beta": 106.83, "gamma": 104.47}, "sites": [["C", "2i", -0.006, 0.2788, 0.4444], ["C", "2i", 0.0089, 0.0306, 0.3527], ["C", "2i", 0.0293, 0.1949, 0.0424], ["C", "2i", 0.0901, 0.8735, 0.6054], ["C", "2i", 0.1853, 0.3441, 0.457], ["C", "2i", 0.1914, 0.0883, 0.3613], ["C", "2i", 0.1771, 0.4759, 0.1543], ["C", "2i", 0.1993, 0.3388, 0.1008], ["C", "2i", 0.2711, 0.5233, 0.8319], ["C", "2i", 0.286, 0.2463, 0.4139], ["C", "2i", 0.3052, 0.7593, 0.2721], ["C", "2i", 0.3302, 0.6127, 0.2128], ["C", "2i", 0.38, 0.3369, 0.1054], ["C", "2i", 0.4496, 0.5484, 0.5218], ["C", "2i", 0.4652, 0.525, 0.8369], ["C", "2i", 0.4916, 0.3899, 0.7847], ["H", "2i", 0.0239, 0.1089, 0.9443], ["H", "2i", 0.0644, 0.09, 0.6887], ["H", "2i", 0.1064, 0.7872, 0.9863], ["H", "2i", 0.0806, 0.6469, 0.5248], ["H", "2i", 0.0368, 0.4758, 0.1493], ["H", "2i", 0.0362, 0.1475, 0.125], ["H", "2i", 0.1676, 0.4083, 0.7867], ["H", "2i", 0.1538, 0.7453, 0.2274], ["H", "2i", 0.2354, 0.9239, 0.6148], ["H", "2i", 0.2138, 0.578, 0.7627], ["H", "2i", 0.268, 0.017, 0.3283], ["H", "2i", 0.2799, 0.5825, 0.9433], ["H", "2i", 0.3566, 0.8047, 0.3933], ["H", "2i", 0.372, 0.2842, 0.7441], ["H", "2i", 0.3879, 0.8422, 0.2436], ["H", "2i", 0.4311, 0.026, 0.8925], ["H", "2i", 0.4997, 0.8119, 0.7441], ["B", "2i", 0.4197, 0.1869, 0.0549], ["O", "2i", 0.3952, 0.1145, 0.9123], ["O", "2i", 0.486, 0.1288, 0.1552], ["N", "2i", 0.2677, 0.4927, 0.5081], ["N", "2i", 0.464, 0.3012, 0.4215]], "relaxed_in": "r²SCAN+rVV10", "starting_structure": "a measured one from the Crystallography Open Database"}, "ground_state": {"method": "r²SCAN+rVV10", "program": "dft", "energy_above_hull_meV_per_atom": 167, "magnetic_order": "none"}, "notes_on_the_results": {"notes": ["Electrons, whose edge lies at Γ: 0.82 mₑ along [110], 64 at 14° from [1−10] and 1500 normal to the ab plane, with a harmonic mean of 2.42. Their density-of-states mass, with all bands and valleys, is 6.33 mₑ. At the edge's own wavevector, the next band lies 2.19 eV higher. Among the states within 0.1 eV of the edge, that vertical distance falls to about 1.97 eV.", "Holes, whose edge lies at the zone-boundary point k = (0, 0.5, −0.5): 3.39 mₑ at 3° from c, 13.9 at 16° from a and 56 at 8° from the normal to the ac plane, with a harmonic mean of 7.80. Their density-of-states mass, with all bands and valleys, is 6.83 mₑ. At the edge's own wavevector, the next band lies 0.24 eV lower. Among the states within 0.1 eV of the edge, that vertical distance falls to about 0.06 eV.", "The remaining notes are on the crystal's structure and ground state.", "Its volume ends 8% smaller than in the measured structure from which it began. The calculation leaves out thermal and zero-point expansion.", "In our tests on crystals of molecules, so narrow a gap in r²SCAN+rVV10 was typically 25 to 40% narrower than HSE06's, which may itself be too narrow."], "on_the_method": {"known_error": "We have no test on crystals of molecules or on bands as narrow as its holes', whose masses depend strongly on the functional, and whose real carriers often hop as small polarons."}}, "run_times": {"this_property": ["r²SCAN+rVV10 single point with band energies, 5 runs (76 atoms, 18 k-points): from 12 s (bands at 42 k-points) to 97 s (bands at 295 k-points) on 16 vCPUs, summing to 4.0 min.", "BoltzTraP2, band interpolation and Boltzmann transport (76 atoms, 5 bands, 570 irreducible k-points): 6 s on 4 vCPUs (AMD EPYC).", "Together these used 64 vCPU-minutes."]}}